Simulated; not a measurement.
{"formula": "Cs3MgBr5", "space_group": "I4/mcm", "property": "relaxed structure and formation energy", "method": {"name": "r²SCAN+rVV10", "program": "dft"}, "notes": ["A learned potential took the relaxation's first steps, and DFT finished it. No distortion of lower symmetry was looked for, except any that an order of spins or orbitals brings, so the crystal may be unstable against one.", "The hull is built from a list of measured and predicted phases of these elements, in the same method. Most of those were relaxed by a learned potential and then loosely by DFT, which in a few left the potential's cell as it was.", "A label such as Cs1 counts that element's sites, in the structure's order.", "The formation energy is relative to bcc Cs, hcp Mg and solid Br₂.", "Our list of phases has no other structure of this formula, so none was compared.", "The gap of a halide in r²SCAN+rVV10 is typically 25 to 35% too narrow, by our tests."], "structure": {"cell": {"a": 9.452, "c": 15.511}, "sites": [["Cs", "4a", 0, 0, 0.25], ["Cs", "8h", 0.1567, 0.6567, 0], ["Mg", "4b", 0, 0.5, 0.25], ["Br", "4c", 0, 0, 0], ["Br", "16l", 0.1485, 0.6485, 0.3456]], "relaxed_in": "r²SCAN+rVV10", "before_relaxation": {"source": "a calculated one from the Alexandria database", "space_group": "I4/mcm", "cell": {"a": 9.869, "c": 15.821}, "sites": [["Cs", "4a", 0, 0, 0.25], ["Cs", "8h", 0.1646, 0.6646, 0], ["Mg", "4b", 0, 0.5, 0.25], ["Br", "4c", 0, 0, 0], ["Br", "16l", 0.1426, 0.6426, 0.3458]]}}, "values": {"formation_energy_eV_per_atom": -1.962, "energy_above_hull_meV_per_atom": 14, "cohesive_energy_eV_per_atom": 3.25, "band_gap_eV": 4.58, "gap_is_direct": false, "least_direct_gap_eV": 4.6, "density_g_per_cm3": 3.94, "volume_Å3_per_atom": 38.49, "magnetic_order": "none", "dimensions_of_bonding": 3, "is_polar": false, "nearest_neighbours_Å": {"Mg–Br": 2.48, "Cs–Br": 3.54}, "neighbours": {"Cs1": "10 Br (2 at 3.88 and 8 at 3.90 Å)", "Cs2": "8 Br (2 at 3.54, 2 at 3.57 and 4 at 3.75 Å)", "Mg": "4 Br at 2.48 Å [MgBr₄ tetrahedron]", "Br1": "6 Cs (4 at 3.57 and 2 at 3.88 Å)", "Br2": "1 Mg at 2.48 Å and 5 Cs (1 at 3.54, 2 at 3.75 and 2 at 3.90 Å)"}, "lowest_mixture_of_other_formulas": [{"formula": "CsMgBr3", "space_group": "P6_3/mmc", "share_of_atoms": 0.556, "formation_energy_eV_per_atom": -1.908, "structure_is_from": "the Materials Project"}, {"formula": "CsBr", "space_group": "Pm-3m", "share_of_atoms": 0.444, "formation_energy_eV_per_atom": -2.06, "structure_is_from": "the Materials Project"}], "energy_above_that_mixture_meV_per_atom": 14}, "notes_on_the_results": {"notes": ["The relaxed crystal is itself among the listed phases, one built by analogy with a form of Cs₃ZnBr₅.", "No moments survive from a start with parallel spins.", "The band gap is indirect, from the zone-boundary point k = (0.5, 0.5, 0) to Γ. The least direct gap lies at Γ. Here k is in the reciprocal axes of the conventional cell."], "on_the_method": {"known_error": "On compounds with a large volume per atom in our tests, it missed measured formation enthalpies by 0.06 eV per atom and volumes by 1.7% on average. Its competing phases and elements may have used any of our builds. Put on one zero, their energies agreed within 0.13 meV per atom in nine of ten, but about one magnetic run in fifty ended in another state."}}, "run_times": {"relaxation_and_ground_state": ["The learned potential PET-MAD, first guess at the structure, which DFT may not use (18 atoms): 13 s on 4 vCPUs (Intel Xeon).", "r²SCAN+rVV10 single point (18 atoms, 16 k-points, spin-polarised): 24 s on 4 vCPUs (Intel Xeon).", "r²SCAN+rVV10 relaxation, 2 runs (18 atoms): 5 s (75 k-points, 2 steps) and 13 s (16 k-points, 5 steps) on 16 vCPUs.", "r²SCAN+rVV10 single point with band energies, 3 runs (18 atoms, 16 k-points): from 7 s (bands at 10 k-points) to 20 s (bands at 24 k-points) on 16 vCPUs (Intel Xeon), summing to 47 s.", "Together these used 20 vCPU-minutes."]}}